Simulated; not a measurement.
{"material": "amorphous Mg₀.₈La₀.₂O₁.₁ on GaN", "family": "amorphous insulators on GaN and silicon carbide", "design": {"channel": "GaN", "host": "Mg", "guest": "La", "share": 0.2, "nitrogen": 0}, "what": "one periodic stack of amorphous Mg₀.₈La₀.₂O₁.₁ and GaN(0001), with two interfaces", "formula": "Ga120La12Mg48H18N120O75", "method": "Quenched from the melt with the learned potential PET-MAD, and partly relaxed in r²SCAN with the channel's inner planes held. The barriers use this stack's line-up, HSE06 edges for the channel, and dielectric-dependent PBE0 edges for the vibrating glass. The channel is two mirrored halves, whose backs are capped with hydrogen and face each other across a gap.", "check_against_measurements": {"summary": "Barriers for holes were compared with 18 photoemission values from three groups, mostly of simple oxides on GaN. A change of insulator within one group's values was 0.63 eV off, against 1.03 eV for predicting no change, but among the metal oxides alone it was hardly better than predicting no change. Barriers for electrons failed the same check (1.6 eV off, no better than no change), and oxynitrides, the interface's own dipole and the other properties are unchecked.", "properties": {"barrier for holes": {"bar": "missed, with an error in a change of 0.63 eV, where 0.5 was allowed and predicting no change gives 1.03", "least_change_taken_as_resolved": "0.65 eV"}}, "failed": {"barrier for electrons": "an error in a change of 1.63 eV, against a bar of 0.50 and 1.60 for predicting no change"}}, "known_limit": "Against 12 measured cases on GaN and SiC, ten of this method's conduction edges were within about 0.8 eV, as often high as low. MgO's was about 3 eV too low, and that of an oxide of Al and Ti 1.5 eV too high. So a change in the barrier for electrons between insulators was no better than predicting none.", "caveats": ["By our own rule, a cell is partly crystallised if its cations' strongest Bragg peak is over half a perfect crystal's. Glassy ones have 0.15 to 0.4 of it, and some lie between.", "The hybrid's gaps of these glasses can miss those of real films by about 2 eV either way. Silica's is 9.9 eV against a measured 8.9 (Afanas'ev and Stesmans, 2000), and MgO's barriers on GaN are 2.3 eV for holes and 0.1 for electrons, against a measured 1.2 and 2.8 (Supardan and colleagues, 2019)."], "why_null": "On GaN, this method put the conduction edge about 3 eV too low for MgO, and 1.5 eV too high for an oxide of Al and Ti, so it gives no barrier for electrons for insulators like those.", "against_photoemission": "This very pair wasn't compared. In the check's MgO on GaN, the insulator's conduction edge over the channel's valence edge is 2.91 eV below one group's measured value, and the barrier for holes is 1.12 eV above one group's measured value. This design may miss by another amount.", "quench_ps": 13.8, "partly_crystallised": false, "strongest_bragg_peak_of_the_cations": 0.26, "barriers_ev": {"electrons": null, "holes": 0.953}, "r2scan_gap_at_one_k_point_ev": 2.359, "largest_force_left_ev_angstrom": 0.076, "structure_from_learned_potential": {"lattice_angstrom": [[9.567, 5.524, 0.0], [-9.567, 5.524, 0.0], [0.0, 0.0, 46.997]], "sites_fractional": [["Ga", 0.0028, 0.5011, 0.596], ["Ga", 0.1691, 0.8331, 0.5981], ["Ga", 0.004, 0.0051, 0.5968], ["Ga", 0.1744, 0.337, 0.5952], ["Ga", 0.3354, 0.6647, 0.5973], ["Ga", 0.3313, 0.1636, 0.5957], ["Ga", 0.5047, 0.508, 0.597], ["Ga", 0.6726, 0.8401, 0.5968], ["Ga", 0.5018, 0.9975, 0.5973], ["Ga", 0.6676, 0.3318, 0.5951], ["Ga", 0.8338, 0.6672, 0.5947], ["Ga", 0.8413, 0.1718, 0.5978], ["N", 0.1697, 0.6685, 0.5835], ["N", 0.3355, 0.998, 0.5837], ["N", 0.1684, 0.1669, 0.5821], ["N", 0.3396, 0.504, 0.5822], ["N", 0.5019, 0.8326, 0.5834], ["N", 0.5008, 0.3354, 0.5838], ["N", 0.6698, 0.6722, 0.5826], ["N", 0.8385, 0.0058, 0.5833], ["N", 0.6701, 0.1652, 0.5838], ["N", 0.8342, 0.4991, 0.5826], ["N", 0.0039, 0.8363, 0.5837], ["N", 0.0039, 0.3353, 0.5829], ["Ga", 0.1675, 0.6673, 0.5419], ["Ga", 0.3335, 0.9992, 0.5419], ["Ga", 0.1666, 0.1664, 0.5411], ["Ga", 0.3344, 0.5009, 0.5413], ["Ga", 0.5, 0.8329, 0.5419], ["Ga", 0.4998, 0.3339, 0.5418], ["Ga", 0.6665, 0.6673, 0.5414], ["Ga", 0.8341, 0.0009, 0.5417], ["Ga", 0.6672, 0.1659, 0.5419], ["Ga", 0.8337, 0.4998, 0.5412], ["Ga", 0.0013, 0.8343, 0.5419], ["Ga", 0.0001, 0.3332, 0.5416], ["N", 0.0, 0.5, 0.5281], ["N", 0.1667, 0.8333, 0.5281], ["N", 0.0, 0.0, 0.5281], ["N", 0.1667, 0.3333, 0.5281], ["N", 0.3333, 0.6667, 0.5281], ["N", 0.3333, 0.1667, 0.5281], ["N", 0.5, 0.5, 0.5281], ["N", 0.6667, 0.8333, 0.5281], ["N", 0.5, 0.0, 0.5281], ["N", 0.6667, 0.3333, 0.5281], ["N", 0.8333, 0.6667, 0.5281], ["N", 0.8333, 0.1667, 0.5281], ["Ga", 0.0, 0.5, 0.4865], ["Ga", 0.1667, 0.8333, 0.4865], ["Ga", 0.0, 0.0, 0.4865], ["Ga", 0.1667, 0.3333, 0.4865], ["Ga", 0.3333, 0.6667, 0.4865], ["Ga", 0.3333, 0.1667, 0.4865], ["Ga", 0.5, 0.5, 0.4865], ["Ga", 0.6667, 0.8333, 0.4865], ["Ga", 0.5, 0.0, 0.4865], ["Ga", 0.6667, 0.3333, 0.4865], ["Ga", 0.8333, 0.6667, 0.4865], ["Ga", 0.8333, 0.1667, 0.4865], ["N", 0.1667, 0.6667, 0.4729], ["N", 0.3333, 1.0, 0.4729], ["N", 0.1667, 0.1667, 0.4729], ["N", 0.3333, 0.5, 0.4729], ["N", 0.5, 0.8333, 0.4729], ["N", 0.5, 0.3333, 0.4729], ["N", 0.6667, 0.6667, 0.4729], ["N", 0.8333, 1.0, 0.4729], ["N", 0.6667, 0.1667, 0.4729], ["N", 0.8333, 0.5, 0.4729], ["N", 0.0, 0.8333, 0.4729], ["N", 1.0, 0.3333, 0.4729], ["Ga", 0.1667, 0.6667, 0.4312], ["Ga", 0.3333, 1.0, 0.4312], ["Ga", 0.1667, 0.1667, 0.4312], ["Ga", 0.3333, 0.5, 0.4312], ["Ga", 0.5, 0.8333, 0.4312], ["Ga", 0.5, 0.3333, 0.4312], ["Ga", 0.6667, 0.6667, 0.4312], ["Ga", 0.8333, 1.0, 0.4312], ["Ga", 0.6667, 0.1667, 0.4312], ["Ga", 0.8333, 0.5, 0.4312], ["Ga", 0.0, 0.8333, 0.4312], ["Ga", 1.0, 0.3333, 0.4312], ["N", 0.0, 0.5, 0.4176], ["N", 0.1667, 0.8333, 0.4176], ["N", 0.0, 0.0, 0.4176], ["N", 0.1667, 0.3333, 0.4176], ["N", 0.3333, 0.6667, 0.4176], ["N", 0.3333, 0.1667, 0.4176], ["N", 0.5, 0.5, 0.4176], ["N", 0.6667, 0.8333, 0.4176], ["N", 0.5, 0.0, 0.4176], ["N", 0.6667, 0.3333, 0.4176], ["N", 0.8333, 0.6667, 0.4176], ["N", 0.8333, 0.1667, 0.4176], ["Ga", 0.0, 0.5, 0.376], ["Ga", 0.1667, 0.8333, 0.376], ["Ga", 0.0, 0.0, 0.376], ["Ga", 0.1667, 0.3333, 0.376], ["Ga", 0.3333, 0.6667, 0.376], ["Ga", 0.3333, 0.1667, 0.376], ["Ga", 0.5, 0.5, 0.376], ["Ga", 0.6667, 0.8333, 0.376], ["Ga", 0.5, 0.0, 0.376], ["Ga", 0.6667, 0.3333, 0.376], ["Ga", 0.8333, 0.6667, 0.376], ["Ga", 0.8333, 0.1667, 0.376], ["N", 0.1667, 0.6667, 0.3623], ["N", 0.3333, 1.0, 0.3623], ["N", 0.1667, 0.1667, 0.3623], ["N", 0.3333, 0.5, 0.3623], ["N", 0.5, 0.8333, 0.3623], ["N", 0.5, 0.3333, 0.3623], ["N", 0.6667, 0.6667, 0.3623], ["N", 0.8333, 1.0, 0.3623], ["N", 0.6667, 0.1667, 0.3623], ["N", 0.8333, 0.5, 0.3623], ["N", 0.0, 0.8333, 0.3623], ["N", 1.0, 0.3333, 0.3623], ["H", 0.3333, 1.0, 0.3406], ["H", 0.1667, 0.1667, 0.3406], ["H", 0.3333, 0.5, 0.3406], ["H", 0.5, 0.8333, 0.3406], ["H", 0.6667, 0.6667, 0.3406], ["H", 0.6667, 0.1667, 0.3406], ["H", 0.8333, 0.5, 0.3406], ["H", 0.0, 0.8333, 0.3406], ["H", 1.0, 0.3333, 0.3406], ["Ga", 0.9982, 0.5009, 0.0005], ["Ga", 0.1636, 0.8351, 0.0001], ["Ga", 0.9931, 0.9943, 0.0115], ["Ga", 0.1653, 0.3356, 0.0001], ["Ga", 0.3285, 0.6664, 0.9979], ["Ga", 0.3334, 0.1642, 0.0004], ["Ga", 0.4974, 0.497, 0.9975], ["Ga", 0.6571, 0.8277, 0.999], ["Ga", 0.4996, 0.9995, 0.0015], ["Ga", 0.6667, 0.3306, 0.0004], ["Ga", 0.8283, 0.6626, 0.0001], ["Ga", 0.8342, 0.1653, 0.9988], ["N", 0.1647, 0.6683, 0.0134], ["N", 0.3311, 0.9992, 0.0145], ["N", 0.1638, 0.1649, 0.0136], ["N", 0.3326, 0.5007, 0.0126], ["N", 0.4937, 0.8295, 0.014], ["N", 0.498, 0.3319, 0.0133], ["N", 0.6615, 0.6632, 0.0132], ["N", 0.8259, 0.9954, 0.014], ["N", 0.669, 0.1653, 0.0141], ["N", 0.8312, 0.4983, 0.0143], ["N", 0.9954, 0.8282, 0.0151], ["N", 0.9986, 0.3329, 0.0138], ["Ga", 0.1672, 0.6666, 0.0549], ["Ga", 0.3333, 0.9998, 0.0555], ["Ga", 0.1698, 0.1699, 0.0563], ["Ga", 0.3345, 0.5014, 0.0545], ["Ga", 0.4985, 0.8322, 0.0551], ["Ga", 0.5006, 0.3343, 0.0549], ["Ga", 0.6655, 0.6659, 0.0546], ["Ga", 0.8285, 0.9995, 0.0564], ["Ga", 0.667, 0.1669, 0.0552], ["Ga", 0.8332, 0.4994, 0.0554], ["Ga", 0.9996, 0.8292, 0.0569], ["Ga", 0.9996, 0.3335, 0.0551], ["N", 0.0, 0.5, 0.0689], ["N", 0.1667, 0.8333, 0.0689], ["N", 0.0, 0.0, 0.0689], ["N", 0.1667, 0.3333, 0.0689], ["N", 0.3333, 0.6667, 0.0689], ["N", 0.3333, 0.1667, 0.0689], ["N", 0.5, 0.5, 0.0689], ["N", 0.6667, 0.8333, 0.0689], ["N", 0.5, 0.0, 0.0689], ["N", 0.6667, 0.3333, 0.0689], ["N", 0.8333, 0.6667, 0.0689], ["N", 0.8333, 0.1667, 0.0689], ["Ga", 0.0, 0.5, 0.1105], ["Ga", 0.1667, 0.8333, 0.1105], ["Ga", 0.0, 0.0, 0.1105], ["Ga", 0.1667, 0.3333, 0.1105], ["Ga", 0.3333, 0.6667, 0.1105], ["Ga", 0.3333, 0.1667, 0.1105], ["Ga", 0.5, 0.5, 0.1105], ["Ga", 0.6667, 0.8333, 0.1105], ["Ga", 0.5, 0.0, 0.1105], ["Ga", 0.6667, 0.3333, 0.1105], ["Ga", 0.8333, 0.6667, 0.1105], ["Ga", 0.8333, 0.1667, 0.1105], ["N", 0.1667, 0.6667, 0.1241], ["N", 0.3333, 1.0, 0.1241], ["N", 0.1667, 0.1667, 0.1241], ["N", 0.3333, 0.5, 0.1241], ["N", 0.5, 0.8333, 0.1241], ["N", 0.5, 0.3333, 0.1241], ["N", 0.6667, 0.6667, 0.1241], ["N", 0.8333, 1.0, 0.1241], ["N", 0.6667, 0.1667, 0.1241], ["N", 0.8333, 0.5, 0.1241], ["N", 0.0, 0.8333, 0.1241], ["N", 1.0, 0.3333, 0.1241], ["Ga", 0.1667, 0.6667, 0.1658], ["Ga", 0.3333, 1.0, 0.1658], ["Ga", 0.1667, 0.1667, 0.1658], ["Ga", 0.3333, 0.5, 0.1658], ["Ga", 0.5, 0.8333, 0.1658], ["Ga", 0.5, 0.3333, 0.1658], ["Ga", 0.6667, 0.6667, 0.1658], ["Ga", 0.8333, 1.0, 0.1658], ["Ga", 0.6667, 0.1667, 0.1658], ["Ga", 0.8333, 0.5, 0.1658], ["Ga", 0.0, 0.8333, 0.1658], ["Ga", 1.0, 0.3333, 0.1658], ["N", 0.0, 0.5, 0.1794], ["N", 0.1667, 0.8333, 0.1794], ["N", 0.0, 0.0, 0.1794], ["N", 0.1667, 0.3333, 0.1794], ["N", 0.3333, 0.6667, 0.1794], ["N", 0.3333, 0.1667, 0.1794], ["N", 0.5, 0.5, 0.1794], ["N", 0.6667, 0.8333, 0.1794], ["N", 0.5, 0.0, 0.1794], ["N", 0.6667, 0.3333, 0.1794], ["N", 0.8333, 0.6667, 0.1794], ["N", 0.8333, 0.1667, 0.1794], ["Ga", 0.0, 0.5, 0.221], ["Ga", 0.1667, 0.8333, 0.221], ["Ga", 0.0, 0.0, 0.221], ["Ga", 0.1667, 0.3333, 0.221], ["Ga", 0.3333, 0.6667, 0.221], ["Ga", 0.3333, 0.1667, 0.221], ["Ga", 0.5, 0.5, 0.221], ["Ga", 0.6667, 0.8333, 0.221], ["Ga", 0.5, 0.0, 0.221], ["Ga", 0.6667, 0.3333, 0.221], ["Ga", 0.8333, 0.6667, 0.221], ["Ga", 0.8333, 0.1667, 0.221], ["N", 0.1667, 0.6667, 0.2347], ["N", 0.3333, 1.0, 0.2347], ["N", 0.1667, 0.1667, 0.2347], ["N", 0.3333, 0.5, 0.2347], ["N", 0.5, 0.8333, 0.2347], ["N", 0.5, 0.3333, 0.2347], ["N", 0.6667, 0.6667, 0.2347], ["N", 0.8333, 1.0, 0.2347], ["N", 0.6667, 0.1667, 0.2347], ["N", 0.8333, 0.5, 0.2347], ["N", 0.0, 0.8333, 0.2347], ["N", 1.0, 0.3333, 0.2347], ["H", 0.3333, 1.0, 0.2564], ["H", 0.1667, 0.1667, 0.2564], ["H", 0.3333, 0.5, 0.2564], ["H", 0.5, 0.8333, 0.2564], ["H", 0.6667, 0.6667, 0.2564], ["H", 0.6667, 0.1667, 0.2564], ["H", 0.8333, 0.5, 0.2564], ["H", 0.0, 0.8333, 0.2564], ["H", 1.0, 0.3333, 0.2564], ["O", 0.1567, 0.8541, 0.9616], ["O", 0.5562, 0.7115, 0.6809], ["O", 0.8297, 0.6582, 0.9619], ["O", 0.5011, 0.0061, 0.9627], ["Mg", 0.6038, 0.311, 0.7022], ["La", 0.6971, 0.7016, 0.9297], ["La", 0.1812, 0.2827, 0.8683], ["Mg", 0.9848, 0.9532, 0.7065], ["O", 0.6473, 0.0714, 0.847], ["O", 0.5283, 0.3159, 0.7389], ["O", 0.956, 0.7678, 0.8609], ["Mg", 0.1364, 0.7854, 0.8441], ["Mg", 0.9247, 0.4078, 0.8339], ["O", 0.9983, 0.4998, 0.6353], ["O", 0.0003, 0.5073, 0.9611], ["Mg", 0.9234, 0.4532, 0.7094], ["Mg", 0.3148, 0.2183, 0.7178], ["Mg", 0.6729, 0.4564, 0.8271], ["O", 0.4555, 0.6239, 0.9081], ["O", 0.6037, 0.9928, 0.9119], ["Mg", 0.4851, 0.8418, 0.9401], ["O", 0.1375, 0.4727, 0.7696], ["O", 0.4328, 0.4761, 0.7832], ["Mg", 0.992, 0.8322, 0.6497], ["O", 0.516, 0.7678, 0.8035], ["Mg", 0.0351, 0.3525, 0.6547], ["O", 0.6861, 0.8573, 0.6359], ["O", 0.6339, 0.8195, 0.9609], ["O", 0.5177, 0.048, 0.7858], ["Mg", 0.8306, 0.4961, 0.9435], ["La", 0.27, 0.608, 0.8082], ["O", 0.9319, 0.122, 0.7713], ["O", 0.1615, 0.1917, 0.8144], ["O", 0.8734, 0.0488, 0.6978], ["O", 0.9022, 0.9243, 0.915], ["O", 0.642, 0.9107, 0.7413], ["Mg", 0.6894, 0.6961, 0.6552], ["O", 0.18, 0.0488, 0.692], ["O", 0.8344, 0.287, 0.8022], ["Mg", 0.6736, 0.1558, 0.9414], ["O", 0.1345, 0.2883, 0.6827], ["O", 0.2979, 0.1162, 0.7732], ["La", 0.0782, 0.0836, 0.9459], ["O", 0.8736, 0.7896, 0.6828], ["O", 0.725, 0.5528, 0.7903], ["O", 0.1879, 0.2556, 0.7394], ["Mg", 0.9993, 0.3436, 0.9434], ["Mg", 0.9442, 0.311, 0.7673], ["O", 0.508, 0.2066, 0.9108], ["O", 0.1706, 0.1344, 0.9049], ["O", 0.4841, 0.4785, 0.958], ["O", 0.8514, 0.1633, 0.96], ["Mg", 0.3008, 0.9473, 0.7863], ["O", 0.778, 0.4712, 0.6895], ["Mg", 0.5006, 0.1995, 0.7706], ["Mg", 0.498, 0.8189, 0.6555], ["Mg", 0.8873, 0.5998, 0.881], ["O", 0.3149, 0.8492, 0.9155], ["O", 0.1861, 0.3408, 0.6333], ["O", 0.3267, 0.8016, 0.6845], ["O", 0.0913, 0.5853, 0.8409], ["Mg", 0.0247, 0.2273, 0.7158], ["Mg", 0.5775, 0.728, 0.7211], ["O", 0.3225, 0.1554, 0.9609], ["Mg", 0.8487, 0.0134, 0.6561], ["O", 0.007, 0.0089, 0.6368], ["Mg", 0.8093, 0.9167, 0.76], ["La", 0.7903, 0.0437, 0.8888], ["La", 0.3488, 0.0091, 0.6708], ["O", 0.6092, 0.1381, 0.6912], ["La", 0.267, 0.6478, 0.886], ["O", 0.7063, 0.6722, 0.7389], ["O", 0.3497, 0.8145, 0.8486], ["O", 0.1233, 0.8592, 0.8068], ["Mg", 0.5922, 0.4929, 0.7582], ["Mg", 0.1721, 0.1714, 0.6562], ["O", 0.5265, 0.2758, 0.8125], ["Mg", 0.6359, 0.1787, 0.8154], ["Mg", 0.2863, 0.4407, 0.7543], ["O", 0.7844, 0.4208, 0.8573], ["O", 0.3749, 0.5834, 0.7257], ["O", 0.3133, 0.6628, 0.9581], ["Mg", 0.3367, 0.9948, 0.9451], ["O", 0.3287, 0.5161, 0.8524], ["O", 0.9737, 0.6243, 0.7327], ["O", 0.8315, 0.6624, 0.6338], ["Mg", 0.9756, 0.4034, 0.8891], ["La", 0.3461, 0.4971, 0.6737], ["O", 0.5127, 0.9945, 0.6368], ["O", 0.6597, 0.8295, 0.8642], ["Mg", 0.7286, 0.085, 0.7158], ["La", 0.8859, 0.1017, 0.8178], ["Mg", 0.8283, 0.4973, 0.6492], ["O", 0.3288, 0.1627, 0.6348], ["O", 0.851, 0.182, 0.6388], ["Mg", 0.5455, 0.8726, 0.8382], ["O", 0.0955, 0.5157, 0.6866], ["La", 0.4308, 0.0257, 0.8785], ["La", 0.2208, 0.6733, 0.7267], ["O", 0.4386, 0.3096, 0.6847], ["O", 0.1595, 0.326, 0.9608], ["Mg", 0.4961, 0.3356, 0.6456], ["O", 0.3337, 0.6606, 0.6365], ["Mg", 0.4971, 0.3134, 0.9437], ["O", 0.0386, 0.5975, 0.9038], ["O", 0.9694, 0.0169, 0.854], ["Mg", 0.1119, 0.107, 0.7676], ["O", 0.6633, 0.3253, 0.6353], ["O", 0.8819, 0.2802, 0.7278], ["O", 0.3036, 0.7858, 0.7702], ["Mg", 0.6864, 0.3406, 0.894], ["Mg", 0.0451, 0.9451, 0.8843], ["Mg", 0.8069, 0.7966, 0.8448], ["O", 0.6405, 0.5987, 0.842], ["Mg", 0.6114, 0.6548, 0.8029], ["Mg", 0.1452, 0.6906, 0.9416], ["O", 0.7366, 0.5225, 0.9097], ["Mg", 0.1179, 0.0075, 0.8289], ["Mg", 0.8266, 0.6454, 0.7107], ["O", 0.5236, 0.517, 0.6365], ["Mg", 0.5222, 0.6223, 0.8681], ["Mg", 0.1732, 0.6632, 0.6552], ["Mg", 0.6738, 0.1657, 0.6514], ["O", 0.2196, 0.987, 0.8609], ["Mg", 0.3572, 0.2855, 0.8008], ["La", 0.9355, 0.7236, 0.7747], ["O", 0.9715, 0.2825, 0.8574], ["O", 0.6683, 0.3258, 0.9613], ["O", 0.8216, 0.2955, 0.9138], ["O", 0.9844, 0.923, 0.7478], ["O", 0.1385, 0.4052, 0.9079], ["O", 0.81, 0.8491, 0.8018], ["Mg", 0.5116, 0.8819, 0.7718], ["O", 0.1589, 0.8246, 0.6383], ["Mg", 0.3244, 0.4971, 0.9403]]}, "structure_after_r2scan": {"lattice_angstrom": [[9.567, 5.524, 0.0], [-9.567, 5.524, 0.0], [0.0, 0.0, 46.997]], "sites_fractional": [["Ga", 0.0028, 0.5009, 0.5962], ["Ga", 0.1689, 0.8324, 0.5981], ["Ga", 0.0039, 0.0048, 0.5967], ["Ga", 0.1742, 0.337, 0.5952], ["Ga", 0.3351, 0.6642, 0.5974], ["Ga", 0.3318, 0.1636, 0.5957], ["Ga", 0.5046, 0.5081, 0.5969], ["Ga", 0.6724, 0.8397, 0.5968], ["Ga", 0.502, 0.997, 0.5973], ["Ga", 0.6679, 0.3319, 0.595], ["Ga", 0.8335, 0.6667, 0.5948], ["Ga", 0.8412, 0.1716, 0.5979], ["N", 0.1697, 0.6681, 0.5835], ["N", 0.3356, 0.9977, 0.5837], ["N", 0.1687, 0.1667, 0.5821], ["N", 0.3393, 0.5037, 0.5822], ["N", 0.502, 0.8323, 0.5834], ["N", 0.5011, 0.3354, 0.5837], ["N", 0.6701, 0.6723, 0.5826], ["N", 0.8385, 0.0058, 0.5833], ["N", 0.6703, 0.1652, 0.5838], ["N", 0.8345, 0.4993, 0.5826], ["N", 0.0039, 0.8361, 0.5837], ["N", 0.0037, 0.3352, 0.5829], ["Ga", 0.1675, 0.6672, 0.542], ["Ga", 0.3335, 0.9991, 0.542], ["Ga", 0.1666, 0.1665, 0.5413], ["Ga", 0.3344, 0.501, 0.5414], ["Ga", 0.5, 0.8328, 0.5421], ["Ga", 0.4998, 0.334, 0.5419], ["Ga", 0.6666, 0.6675, 0.5415], ["Ga", 0.8341, 0.001, 0.5419], ["Ga", 0.6673, 0.1658, 0.542], ["Ga", 0.8338, 0.4999, 0.5413], ["Ga", 0.0012, 0.8343, 0.542], ["Ga", 0.0, 0.3332, 0.5417], ["N", 0.0, 0.5, 0.5281], ["N", 0.1667, 0.8333, 0.5281], ["N", 0.0, 0.0, 0.5281], ["N", 0.1667, 0.3333, 0.5281], ["N", 0.3333, 0.6667, 0.5281], ["N", 0.3333, 0.1667, 0.5281], ["N", 0.5, 0.5, 0.5281], ["N", 0.6667, 0.8333, 0.5281], ["N", 0.5, 0.0, 0.5281], ["N", 0.6667, 0.3333, 0.5281], ["N", 0.8333, 0.6667, 0.5281], ["N", 0.8333, 0.1667, 0.5281], ["Ga", 0.0, 0.5, 0.4865], ["Ga", 0.1667, 0.8333, 0.4865], ["Ga", 0.0, 0.0, 0.4865], ["Ga", 0.1667, 0.3333, 0.4865], ["Ga", 0.3333, 0.6667, 0.4865], ["Ga", 0.3333, 0.1667, 0.4865], ["Ga", 0.5, 0.5, 0.4865], ["Ga", 0.6667, 0.8333, 0.4865], ["Ga", 0.5, 0.0, 0.4865], ["Ga", 0.6667, 0.3333, 0.4865], ["Ga", 0.8333, 0.6667, 0.4865], ["Ga", 0.8333, 0.1667, 0.4865], ["N", 0.1667, 0.6667, 0.4729], ["N", 0.3333, 1.0, 0.4729], ["N", 0.1667, 0.1667, 0.4729], ["N", 0.3333, 0.5, 0.4729], ["N", 0.5, 0.8333, 0.4729], ["N", 0.5, 0.3333, 0.4729], ["N", 0.6667, 0.6667, 0.4729], ["N", 0.8333, 1.0, 0.4729], ["N", 0.6667, 0.1667, 0.4729], ["N", 0.8333, 0.5, 0.4729], ["N", 0.0, 0.8333, 0.4729], ["N", 1.0, 0.3333, 0.4729], ["Ga", 0.1667, 0.6667, 0.4312], ["Ga", 0.3333, 1.0, 0.4312], ["Ga", 0.1667, 0.1667, 0.4312], ["Ga", 0.3333, 0.5, 0.4312], ["Ga", 0.5, 0.8333, 0.4312], ["Ga", 0.5, 0.3333, 0.4312], ["Ga", 0.6667, 0.6667, 0.4312], ["Ga", 0.8333, 1.0, 0.4312], ["Ga", 0.6667, 0.1667, 0.4312], ["Ga", 0.8333, 0.5, 0.4312], ["Ga", 0.0, 0.8333, 0.4312], ["Ga", 1.0, 0.3333, 0.4312], ["N", 0.0, 0.5, 0.4176], ["N", 0.1667, 0.8333, 0.4176], ["N", 0.0, 0.0, 0.4176], ["N", 0.1667, 0.3333, 0.4176], ["N", 0.3333, 0.6667, 0.4176], ["N", 0.3333, 0.1667, 0.4176], ["N", 0.5, 0.5, 0.4176], ["N", 0.6667, 0.8333, 0.4176], ["N", 0.5, 0.0, 0.4176], ["N", 0.6667, 0.3333, 0.4176], ["N", 0.8333, 0.6667, 0.4176], ["N", 0.8333, 0.1667, 0.4176], ["Ga", 0.0, 0.5, 0.376], ["Ga", 0.1667, 0.8333, 0.376], ["Ga", 0.0, 0.0, 0.376], ["Ga", 0.1667, 0.3333, 0.376], ["Ga", 0.3333, 0.6667, 0.376], ["Ga", 0.3333, 0.1667, 0.376], ["Ga", 0.5, 0.5, 0.376], ["Ga", 0.6667, 0.8333, 0.376], ["Ga", 0.5, 0.0, 0.376], ["Ga", 0.6667, 0.3333, 0.376], ["Ga", 0.8333, 0.6667, 0.376], ["Ga", 0.8333, 0.1667, 0.376], ["N", 0.1667, 0.6667, 0.3623], ["N", 0.3333, 1.0, 0.3623], ["N", 0.1667, 0.1667, 0.3623], ["N", 0.3333, 0.5, 0.3623], ["N", 0.5, 0.8333, 0.3623], ["N", 0.5, 0.3333, 0.3623], ["N", 0.6667, 0.6667, 0.3623], ["N", 0.8333, 1.0, 0.3623], ["N", 0.6667, 0.1667, 0.3623], ["N", 0.8333, 0.5, 0.3623], ["N", 0.0, 0.8333, 0.3623], ["N", 1.0, 0.3333, 0.3623], ["H", 0.3333, 1.0, 0.3406], ["H", 0.1667, 0.1667, 0.3406], ["H", 0.3333, 0.5, 0.3406], ["H", 0.5, 0.8333, 0.3406], ["H", 0.6667, 0.6667, 0.3406], ["H", 0.6667, 0.1667, 0.3406], ["H", 0.8333, 0.5, 0.3406], ["H", 0.0, 0.8333, 0.3406], ["H", 1.0, 0.3333, 0.3406], ["Ga", 0.998, 0.5014, 0.0004], ["Ga", 0.1644, 0.8367, 0.9998], ["Ga", 0.9936, 0.9951, 0.0114], ["Ga", 0.1651, 0.3356, 0.9999], ["Ga", 0.328, 0.6667, 0.9978], ["Ga", 0.3336, 0.165, 0.0002], ["Ga", 0.4974, 0.4976, 0.9977], ["Ga", 0.6564, 0.8279, 0.999], ["Ga", 0.4988, 0.9994, 0.0013], ["Ga", 0.6664, 0.3306, 0.0004], ["Ga", 0.8283, 0.6624, 0.9998], ["Ga", 0.834, 0.1657, 0.999], ["N", 0.1646, 0.6693, 0.0133], ["N", 0.3313, 0.0001, 0.0145], ["N", 0.1643, 0.1656, 0.0138], ["N", 0.3326, 0.5013, 0.0126], ["N", 0.4933, 0.8298, 0.014], ["N", 0.4984, 0.3327, 0.0134], ["N", 0.662, 0.664, 0.0131], ["N", 0.8259, 0.9955, 0.014], ["N", 0.6683, 0.1651, 0.0141], ["N", 0.831, 0.4983, 0.0143], ["N", 0.9955, 0.8287, 0.0149], ["N", 0.9988, 0.3335, 0.0138], ["Ga", 0.1672, 0.6669, 0.0547], ["Ga", 0.3333, 0.9999, 0.0554], ["Ga", 0.1699, 0.17, 0.0562], ["Ga", 0.3345, 0.5016, 0.0543], ["Ga", 0.4982, 0.8322, 0.0549], ["Ga", 0.5006, 0.3344, 0.0547], ["Ga", 0.6655, 0.6658, 0.0544], ["Ga", 0.8283, 0.9995, 0.0562], ["Ga", 0.6669, 0.1669, 0.0551], ["Ga", 0.833, 0.4993, 0.0552], ["Ga", 0.9996, 0.8291, 0.0565], ["Ga", 0.9997, 0.3337, 0.055], ["N", 0.0, 0.5, 0.0689], ["N", 0.1667, 0.8333, 0.0689], ["N", 0.0, 0.0, 0.0689], ["N", 0.1667, 0.3333, 0.0689], ["N", 0.3333, 0.6667, 0.0689], ["N", 0.3333, 0.1667, 0.0689], ["N", 0.5, 0.5, 0.0689], ["N", 0.6667, 0.8333, 0.0689], ["N", 0.5, 0.0, 0.0689], ["N", 0.6667, 0.3333, 0.0689], ["N", 0.8333, 0.6667, 0.0689], ["N", 0.8333, 0.1667, 0.0689], ["Ga", 0.0, 0.5, 0.1105], ["Ga", 0.1667, 0.8333, 0.1105], ["Ga", 0.0, 0.0, 0.1105], ["Ga", 0.1667, 0.3333, 0.1105], ["Ga", 0.3333, 0.6667, 0.1105], ["Ga", 0.3333, 0.1667, 0.1105], ["Ga", 0.5, 0.5, 0.1105], ["Ga", 0.6667, 0.8333, 0.1105], ["Ga", 0.5, 0.0, 0.1105], ["Ga", 0.6667, 0.3333, 0.1105], ["Ga", 0.8333, 0.6667, 0.1105], ["Ga", 0.8333, 0.1667, 0.1105], ["N", 0.1667, 0.6667, 0.1241], ["N", 0.3333, 1.0, 0.1241], ["N", 0.1667, 0.1667, 0.1241], ["N", 0.3333, 0.5, 0.1241], ["N", 0.5, 0.8333, 0.1241], ["N", 0.5, 0.3333, 0.1241], ["N", 0.6667, 0.6667, 0.1241], ["N", 0.8333, 1.0, 0.1241], ["N", 0.6667, 0.1667, 0.1241], ["N", 0.8333, 0.5, 0.1241], ["N", 0.0, 0.8333, 0.1241], ["N", 1.0, 0.3333, 0.1241], ["Ga", 0.1667, 0.6667, 0.1658], ["Ga", 0.3333, 1.0, 0.1658], ["Ga", 0.1667, 0.1667, 0.1658], ["Ga", 0.3333, 0.5, 0.1658], ["Ga", 0.5, 0.8333, 0.1658], ["Ga", 0.5, 0.3333, 0.1658], ["Ga", 0.6667, 0.6667, 0.1658], ["Ga", 0.8333, 1.0, 0.1658], ["Ga", 0.6667, 0.1667, 0.1658], ["Ga", 0.8333, 0.5, 0.1658], ["Ga", 0.0, 0.8333, 0.1658], ["Ga", 1.0, 0.3333, 0.1658], ["N", 0.0, 0.5, 0.1794], ["N", 0.1667, 0.8333, 0.1794], ["N", 0.0, 0.0, 0.1794], ["N", 0.1667, 0.3333, 0.1794], ["N", 0.3333, 0.6667, 0.1794], ["N", 0.3333, 0.1667, 0.1794], ["N", 0.5, 0.5, 0.1794], ["N", 0.6667, 0.8333, 0.1794], ["N", 0.5, 0.0, 0.1794], ["N", 0.6667, 0.3333, 0.1794], ["N", 0.8333, 0.6667, 0.1794], ["N", 0.8333, 0.1667, 0.1794], ["Ga", 0.0, 0.5, 0.221], ["Ga", 0.1667, 0.8333, 0.221], ["Ga", 0.0, 0.0, 0.221], ["Ga", 0.1667, 0.3333, 0.221], ["Ga", 0.3333, 0.6667, 0.221], ["Ga", 0.3333, 0.1667, 0.221], ["Ga", 0.5, 0.5, 0.221], ["Ga", 0.6667, 0.8333, 0.221], ["Ga", 0.5, 0.0, 0.221], ["Ga", 0.6667, 0.3333, 0.221], ["Ga", 0.8333, 0.6667, 0.221], ["Ga", 0.8333, 0.1667, 0.221], ["N", 0.1667, 0.6667, 0.2347], ["N", 0.3333, 1.0, 0.2347], ["N", 0.1667, 0.1667, 0.2347], ["N", 0.3333, 0.5, 0.2347], ["N", 0.5, 0.8333, 0.2347], ["N", 0.5, 0.3333, 0.2347], ["N", 0.6667, 0.6667, 0.2347], ["N", 0.8333, 1.0, 0.2347], ["N", 0.6667, 0.1667, 0.2347], ["N", 0.8333, 0.5, 0.2347], ["N", 0.0, 0.8333, 0.2347], ["N", 1.0, 0.3333, 0.2347], ["H", 0.3333, 1.0, 0.2564], ["H", 0.1667, 0.1667, 0.2564], ["H", 0.3333, 0.5, 0.2564], ["H", 0.5, 0.8333, 0.2564], ["H", 0.6667, 0.6667, 0.2564], ["H", 0.6667, 0.1667, 0.2564], ["H", 0.8333, 0.5, 0.2564], ["H", 0.0, 0.8333, 0.2564], ["H", 1.0, 0.3333, 0.2564], ["O", 0.1582, 0.8586, 0.9613], ["O", 0.5563, 0.7112, 0.6811], ["O", 0.8285, 0.6551, 0.9616], ["O", 0.4988, 0.0041, 0.9627], ["Mg", 0.6005, 0.3112, 0.703], ["La", 0.6928, 0.698, 0.9299], ["La", 0.1759, 0.2833, 0.868], ["Mg", 0.9839, 0.954, 0.7064], ["O", 0.6443, 0.0675, 0.8466], ["O", 0.5161, 0.3079, 0.7394], ["O", 0.949, 0.7624, 0.8619], ["Mg", 0.1256, 0.7794, 0.8447], ["Mg", 0.9195, 0.4042, 0.8344], ["O", 0.9977, 0.4989, 0.6354], ["O", 0.9994, 0.507, 0.9612], ["Mg", 0.9207, 0.4523, 0.7098], ["Mg", 0.31, 0.2209, 0.7161], ["Mg", 0.6707, 0.4553, 0.8276], ["O", 0.452, 0.6219, 0.9082], ["O", 0.6014, 0.9927, 0.9118], ["Mg", 0.4823, 0.8403, 0.9399], ["O", 0.1351, 0.4718, 0.769], ["O", 0.4294, 0.4739, 0.7834], ["Mg", 0.9922, 0.8317, 0.6499], ["O", 0.5133, 0.7665, 0.8033], ["Mg", 0.0344, 0.3509, 0.6552], ["O", 0.6865, 0.8566, 0.6359], ["O", 0.631, 0.8177, 0.961], ["O", 0.5121, 0.0477, 0.7859], ["Mg", 0.8292, 0.4922, 0.943], ["La", 0.2677, 0.6056, 0.8087], ["O", 0.9319, 0.1223, 0.7713], ["O", 0.1594, 0.202, 0.8175], ["O", 0.8705, 0.049, 0.6979], ["O", 0.898, 0.9205, 0.9152], ["O", 0.6391, 0.9093, 0.7416], ["Mg", 0.6889, 0.6955, 0.6555], ["O", 0.18, 0.0462, 0.6916], ["O", 0.8305, 0.2855, 0.8023], ["Mg", 0.6724, 0.1528, 0.9419], ["O", 0.1349, 0.2841, 0.6829], ["O", 0.2862, 0.1123, 0.778], ["La", 0.0784, 0.0811, 0.9457], ["O", 0.8732, 0.7899, 0.6828], ["O", 0.7216, 0.5477, 0.7902], ["O", 0.1855, 0.2529, 0.7392], ["Mg", 0.9984, 0.3429, 0.9437], ["Mg", 0.941, 0.3099, 0.7676], ["O", 0.4998, 0.1989, 0.9114], ["O", 0.165, 0.1331, 0.9046], ["O", 0.4837, 0.4794, 0.9582], ["O", 0.8502, 0.1632, 0.9604], ["Mg", 0.2953, 0.9425, 0.7883], ["O", 0.7751, 0.4703, 0.6897], ["Mg", 0.4876, 0.1973, 0.7723], ["Mg", 0.4978, 0.8173, 0.6557], ["Mg", 0.876, 0.5947, 0.8818], ["O", 0.3116, 0.8466, 0.9152], ["O", 0.1838, 0.3392, 0.6332], ["O", 0.3244, 0.7984, 0.6847], ["O", 0.0872, 0.5815, 0.8406], ["Mg", 0.022, 0.2282, 0.716], ["Mg", 0.5741, 0.7256, 0.7216], ["O", 0.3245, 0.1581, 0.961], ["Mg", 0.8481, 0.0123, 0.6563], ["O", 0.0064, 0.0079, 0.6366], ["Mg", 0.8072, 0.9178, 0.7602], ["La", 0.7894, 0.0413, 0.889], ["La", 0.3494, 0.0061, 0.6709], ["O", 0.6053, 0.138, 0.6912], ["La", 0.2605, 0.6438, 0.8861], ["O", 0.7005, 0.6661, 0.7385], ["O", 0.3467, 0.8103, 0.8483], ["O", 0.1144, 0.8538, 0.8074], ["Mg", 0.5873, 0.4884, 0.7584], ["Mg", 0.1728, 0.1707, 0.6558], ["O", 0.5218, 0.2753, 0.8138], ["Mg", 0.6322, 0.1772, 0.8156], ["Mg", 0.2837, 0.4378, 0.7546], ["O", 0.7797, 0.4168, 0.8579], ["O", 0.3713, 0.5795, 0.7255], ["O", 0.3113, 0.6626, 0.9582], ["Mg", 0.3394, 0.9995, 0.944], ["O", 0.3274, 0.5155, 0.8522], ["O", 0.9728, 0.6242, 0.7327], ["O", 0.8316, 0.662, 0.6338], ["Mg", 0.969, 0.4017, 0.8897], ["La", 0.3456, 0.4966, 0.6746], ["O", 0.5137, 0.9938, 0.6367], ["O", 0.6572, 0.827, 0.8646], ["Mg", 0.7245, 0.0837, 0.7163], ["La", 0.8821, 0.0993, 0.8182], ["Mg", 0.8288, 0.4974, 0.6496], ["O", 0.331, 0.1633, 0.6348], ["O", 0.8501, 0.181, 0.6388], ["Mg", 0.5427, 0.8681, 0.8385], ["O", 0.0924, 0.5106, 0.6868], ["La", 0.4272, 0.0199, 0.8781], ["La", 0.2166, 0.67, 0.7277], ["O", 0.4393, 0.3163, 0.6845], ["O", 0.1588, 0.3258, 0.9609], ["Mg", 0.4978, 0.3374, 0.6457], ["O", 0.3331, 0.6603, 0.6365], ["Mg", 0.4983, 0.3158, 0.9436], ["O", 0.0294, 0.5952, 0.9043], ["O", 0.9648, 0.0114, 0.8538], ["Mg", 0.1079, 0.1046, 0.7669], ["O", 0.6643, 0.3257, 0.6352], ["O", 0.8775, 0.2787, 0.7281], ["O", 0.3001, 0.7853, 0.7703], ["Mg", 0.6787, 0.3322, 0.8943], ["Mg", 0.0414, 0.9418, 0.8843], ["Mg", 0.8052, 0.7958, 0.8449], ["O", 0.6383, 0.5977, 0.842], ["Mg", 0.6088, 0.6535, 0.8029], ["Mg", 0.142, 0.6921, 0.9414], ["O", 0.7229, 0.5126, 0.9102], ["Mg", 0.1208, 0.012, 0.8285], ["Mg", 0.8253, 0.6459, 0.7109], ["O", 0.5238, 0.5179, 0.6362], ["Mg", 0.5195, 0.6193, 0.8684], ["Mg", 0.1724, 0.6613, 0.6558], ["Mg", 0.6737, 0.1659, 0.6517], ["O", 0.2159, 0.9834, 0.8608], ["Mg", 0.3527, 0.2893, 0.8032], ["La", 0.9309, 0.7224, 0.7751], ["O", 0.9641, 0.279, 0.8581], ["O", 0.6668, 0.3238, 0.9614], ["O", 0.817, 0.2948, 0.9145], ["O", 0.9806, 0.9214, 0.7473], ["O", 0.1335, 0.4051, 0.908], ["O", 0.8056, 0.8461, 0.8014], ["Mg", 0.5085, 0.8823, 0.7721], ["O", 0.1587, 0.8236, 0.6382], ["Mg", 0.3229, 0.4968, 0.9405]]}, "definitions": "The barrier for holes is the channel's valence edge less the insulator's, and that for electrons is the insulator's conduction edge less the channel's. By our own rule, the glass's valence edge passes over one filled level for every 20 anions, which in oxides usually puts it 0.2 to 0.7 eV under the highest, and with nitrogen can put it further. Its conduction edge passes over up to as many empty levels that are spread over fewer than ten atoms.", "run_times": ["r²SCAN and HSE06 on the channel's crystal (4 atoms): 11 s on 16 vCPUs (Intel Xeon).", "melt, quench and vibrations of the glass with PET-MAD, 6 runs (126 atoms): 1,002 to 2,464 s each on 4 vCPUs (AMD EPYC, Intel Xeon).", "r²SCAN relaxation of the glass in the DFT code, 6 runs (126 atoms): 178 to 383 s each on 16 vCPUs (AMD EPYC, Intel Xeon).", "levels of the glass in the DFT code, once with HSE06 and twice with dielectric-dependent PBE0, 6 runs (126 atoms): 284 to 640 s each on 16 vCPUs (AMD EPYC, Intel Xeon).", "melt and quench of the insulator on the channel with PET-MAD, 10 runs (303 atoms): 754 to 2,238 s each on 16 vCPUs (AMD EPYC, Intel Xeon).", "r²SCAN relaxation of the stack in the DFT code, 10 runs (393 atoms): 368 to 1,108 s each on 16 vCPUs (AMD EPYC, Intel Xeon)."]}